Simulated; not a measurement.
{"formula": "Mg4NF5", "space_group": "C2/m", "property": "elastic stiffness", "method": {"name": "r²SCAN, from the stresses under strains of about 1% with the atoms relaxed, at 0 K", "program": "dft", "known_error": "In our tests of r²SCAN on semiconductors and insulators without moments, the bulk modulus was typically 6% from the measured one (167 crystals), and the shear modulus 4%, mostly too high (57)."}, "notes": ["The constants are the independent ones, in Voigt's notation, with x along a and y in the plane of a and b.", "The first three moduli are a polycrystal's, as Hill's means of Reuss's and Voigt's bounds, and they give the sound speeds and the Debye temperature. The hydrostatic bulk modulus is a single crystal's, in the limit of zero pressure. The minimum conductivity is Cahill's estimate of what vibrations alone would carry in the same solid fully disordered, at high temperature, and isn't the crystal's.", "An elastically stable crystal can still have unstable vibrations.", "The remaining notes are on the crystal's structure and ground state.", "The gap of a halide in r²SCAN is typically 25 to 35% too narrow, by our tests."], "caution": "Some of these results are doubtful; see the notes after them.", "structure": {"cell": {"a": 12.768, "b": 3.092, "c": 5.915, "beta": 106.16}, "sites": [["Mg", "4i", 0.1694, 0, 0.1277], ["Mg", "4i", 0.4976, 0, 0.2349], ["N", "2a", 0, 0, 0], ["F", "2c", 0, 0, 0.5], ["F", "4i", 0.3259, 0, 0.1243], ["F", "4i", 0.3325, 0, 0.668]], "relaxed_in": "r²SCAN", "starting_structure": "a calculated one from the Alexandria database"}, "values": {"bulk_modulus_GPa": 70.7, "shear_modulus_GPa": 35.5, "young_modulus_GPa": 91.3, "poisson_ratio": 0.28, "elastically_stable": true, "elastic_constants_GPa": {"C11": 183, "C12": 52.2, "C13": 20.6, "C22": 211, "C23": 19.0, "C33": 117, "C44": 9.6, "C55": 26.8, "C66": 63.5, "C15": -3.9, "C25": 2.7, "C35": -22.3, "C46": 9.3}, "density_g_per_cm3": 3.05, "hydrostatic_bulk_modulus_GPa": 64.2, "bulk_modulus_bounds_GPa": [64.2, 77.3], "shear_modulus_bounds_GPa": [23.1, 48.0], "universal_anisotropy_index": 5.6, "bulk_over_shear_modulus": 1.99, "young_moduli_along_x_y_z_GPa": [168, 193, 95.2], "linear_compressibilities_along_x_y_z_per_TPa": [3.79, 2.9, 8.88], "longitudinal_sound_speed_km_per_s": 6.22, "transverse_sound_speed_km_per_s": 3.41, "mean_sound_speed_km_per_s": 3.8, "debye_temperature_K": 506, "minimum_lattice_thermal_conductivity_W_per_m_K": 1.4}, "ground_state": {"method": "r²SCAN", "program": "dft", "energy_above_hull_meV_per_atom": 93, "magnetic_order": "none"}, "notes_on_the_results": {"notes": ["The crystal is so anisotropic that its polycrystal's shear modulus, and what follows from that, is only a rough guide."]}, "run_times": {"this_property": ["r²SCAN relaxation in a fixed cell for the elastic constants, 9 runs (10 atoms, 160 k-points): from 6 s (2 steps) to 18 s (4 steps) on 16 vCPUs, summing to 96 s."]}}